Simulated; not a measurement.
{"material": "amorphous Si₆₀B₃₀Al₁₀ oxynitride with 17% N", "family": "silicate glasses and oxynitrides", "design": {"base": "Si", "second": "Al", "second_percent": 10, "third": "B", "third_percent": 30, "fourth": null, "fourth_percent": 0, "nitrogen": 17}, "nominal_atomic_percent": {"Al": 3.76, "B": 11.28, "N": 10.61, "O": 51.79, "Si": 22.56}, "method": "One cell of this glass, which learned potentials quenched from the melt and DFT then relaxed. One cell's values scatter about the glass's. Springs kept the hot anions from pairing. So fast a quench leaves more disorder than a real glass has, and the composition may really crystallise or unmix. VASP then calculated the cells in r²SCAN+rVV10 at one k-point, without spin. A cell counts as relaxed if no force is over 0.15 eV/Å. A learned potential proposes how the ions follow a strain or a field, and directions in which it slides are pinned. That can leave one cell's modulus a fifth too high. The moduli are Voigt's averages, an upper bound. Neighbours are counted within 1.32 times the cation's usual distance to its three nearest anions, and their means are over the cations. The mean bond length averages each kind of bond's median. The formation energy is from the elements' crystals and molecules, whose runs had their own cutoff and k-meshes, with no correction. The electrons' responses are plain r²SCAN's. The spectrum is of independent electrons on a finer mesh, with the empty bands raised by HSE06's shift. Tauc's line is fitted where α is 30,000 to 200,000 per cm, and no gap is given where it ends well below the cells' lowest transitions. The index is at 633 nm, from ε∞ in a finite field, with that spectrum's dispersion.", "check_against_measurements": {"summary": "Against measurements on dense films and bulk glasses of oxides and oxynitrides, this method's mean error, and its root-mean-square error in a change, were: density 1% low and 5% (45 cases); Young's modulus 18% low and 21% (29 cases); index 1% high and 3% (34 cases); dielectric constant κ 3% low and 37% (76 cases); Tauc gap 13% low and 23% (31 cases, and 1 with no value). Over amorphous materials of all sorts, they were 1% high and 2% for 50 bond lengths, and 1% high and 13% for 53 coordination numbers. No formation energy or thermal conductivity was compared.", "properties": {"density": {"bar": "met", "least_change_taken_as_resolved": "12%"}, "Young's modulus": {"bar": "missed, with an error in a change of 21% (23% among films), against a bar of 11% and 64% for predicting no change", "least_change_taken_as_resolved": "26%"}, "refractive index": {"bar": "missed, with an error in a change of 4.1% among films, against a bar of 3.5% and 19% for predicting no change", "least_change_taken_as_resolved": "7%"}, "dielectric constant κ": {"bar": "missed, with an error in a change of 37% (45% among films), against a bar of 15% and 90% for predicting no change", "least_change_taken_as_resolved": "45%"}, "Tauc gap": {"bar": "missed, with an error in a change of 23%, against a bar of 9% and 39% for predicting no change", "least_change_taken_as_resolved": "26%"}, "mean bond length": {"bar": "missed, with an error in a change of 2.7% among films, against a bar of 2% and 22% for predicting no change", "least_change_taken_as_resolved": "4%"}, "mean coordination number": {"bar": "missed, with an error in a change of 13% (15% among films), against a bar of 10% and 69% for predicting no change", "least_change_taken_as_resolved": "17%"}}}, "caution": "Some of these results are doubtful; see the notes after them.", "atoms_in_the_cell": {"Al": 3, "B": 11, "N": 10, "O": 50, "Si": 22}, "density_g_per_cm3": 2.435, "youngs_modulus_gpa": 84.09, "mean_coordination": 3.694, "mean_bond_length_angstrom": 1.593, "formation_energy_ev_per_atom": -2.488, "static_dielectric_constant": 4.691, "refractive_index": 1.593, "tauc_gap_ev": 5.48, "bulk_modulus_gpa": 56.851, "shear_modulus_gpa": 33.542, "electronic_dielectric_constant": 2.501, "hse06_gap_between_levels_at_gamma_ev": 5.99, "failures": [], "structure_from_the_learned_potential": {"cubic_cell_side_angstrom": 10.654, "positions_angstrom": {"Al": [[6.448, 0.932, 1.928], [4.183, 1.9, 6.835], [2.303, 8.349, 0.241]], "B": [[8.679, 8.0, 8.994], [6.511, 7.03, 6.587], [7.885, 5.048, 2.553], [2.874, 0.437, 10.566], [10.0, 7.324, 6.618], [0.488, 1.333, 3.026], [9.216, 1.67, 1.439], [0.607, 1.031, 0.683], [8.019, 0.65, 7.185], [5.28, 0.338, 10.126], [1.12, 5.78, 2.494]], "N": [[10.53, 0.152, 3.661], [0.577, 5.476, 3.785], [8.988, 7.404, 7.699], [6.482, 0.836, 0.064], [10.616, 1.788, 1.753], [1.611, 1.707, 3.859], [3.006, 8.462, 7.586], [9.607, 6.127, 5.808], [2.032, 6.858, 9.792], [2.783, 4.355, 5.091]], "O": [[5.001, 7.784, 3.37], [3.476, 8.884, 1.372], [4.878, 5.364, 2.274], [5.858, 1.925, 6.296], [7.544, 10.09, 6.777], [8.805, 4.524, 3.417], [10.076, 3.466, 5.393], [2.595, 9.948, 9.758], [8.097, 9.633, 4.175], [2.017, 9.734, 5.25], [9.651, 8.578, 9.749], [9.116, 9.292, 1.736], [7.595, 4.482, 1.317], [9.17, 4.767, 8.145], [0.655, 4.397, 9.75], [8.326, 0.97, 2.318], [5.85, 7.392, 7.692], [1.123, 4.782, 7.238], [3.43, 3.254, 2.642], [5.11, 10.083, 9.085], [6.082, 1.891, 3.383], [4.461, 7.449, 9.603], [1.945, 1.164, 0.549], [5.854, 7.645, 1.167], [3.91, 1.851, 4.94], [7.115, 3.255, 9.545], [2.451, 7.072, 5.305], [6.709, 7.907, 5.561], [0.624, 5.704, 1.252], [10.449, 2.628, 7.937], [0.817, 8.595, 1.041], [0.54, 1.039, 6.204], [8.027, 0.97, 8.507], [7.432, 7.938, 9.576], [0.417, 8.151, 6.524], [3.316, 3.198, 7.486], [2.465, 6.132, 2.753], [5.708, 10.393, 4.945], [4.128, 0.887, 0.019], [6.292, 5.636, 9.871], [8.807, 2.074, 0.239], [2.904, 4.627, 0.454], [8.64, 1.468, 6.272], [10.542, 0.119, 10.626], [3.457, 5.777, 7.57], [7.239, 6.177, 2.983], [7.031, 5.727, 6.59], [5.63, 10.137, 2.26], [5.241, 3.543, 0.614], [3.433, 0.487, 7.44]], "Si": [[9.057, 10.23, 3.054], [10.072, 2.197, 6.42], [2.873, 2.861, 4.097], [1.096, 0.355, 4.87], [6.989, 9.49, 5.371], [2.174, 5.802, 4.354], [3.223, 7.024, 8.581], [0.032, 4.178, 8.298], [7.597, 1.731, 9.847], [6.046, 7.138, 9.313], [1.581, 5.427, 10.596], [5.567, 1.362, 4.795], [4.057, 4.218, 1.498], [5.787, 6.655, 2.486], [8.551, 5.843, 7.121], [4.915, 8.761, 2.019], [2.695, 4.514, 6.86], [10.154, 9.251, 0.465], [9.876, 4.919, 4.608], [6.581, 4.273, 0.027], [3.616, 9.875, 8.362], [1.995, 8.377, 6.162]]}}, "structure_relaxed_by_dft": {"cubic_cell_side_angstrom": 10.622, "positions_angstrom": {"Al": [[6.43, 0.955, 1.931], [4.182, 1.899, 6.835], [2.281, 8.331, 0.248]], "B": [[8.653, 7.984, 8.956], [6.466, 6.997, 6.571], [7.871, 5.023, 2.529], [2.887, 0.43, 10.563], [9.962, 7.295, 6.591], [0.49, 1.345, 3.014], [9.192, 1.694, 1.442], [0.615, 1.058, 0.683], [7.998, 0.623, 7.16], [5.294, 0.325, 10.104], [1.111, 5.777, 2.488]], "N": [[10.491, 0.157, 3.642], [0.584, 5.449, 3.778], [8.945, 7.374, 7.668], [6.495, 0.817, 0.071], [10.587, 1.811, 1.75], [1.62, 1.695, 3.847], [2.991, 8.44, 7.563], [9.562, 6.093, 5.782], [1.998, 6.847, 9.76], [2.794, 4.345, 5.077]], "O": [[4.989, 7.766, 3.367], [3.452, 8.87, 1.379], [4.877, 5.344, 2.266], [5.861, 1.913, 6.3], [7.518, 10.032, 6.752], [8.784, 4.484, 3.391], [10.051, 3.434, 5.372], [2.596, 9.91, 9.745], [8.052, 9.594, 4.148], [2.032, 9.7, 5.212], [9.632, 8.582, 9.688], [9.063, 9.287, 1.7], [7.576, 4.465, 1.292], [9.135, 4.739, 8.125], [0.652, 4.368, 9.728], [8.298, 0.989, 2.318], [5.826, 7.38, 7.682], [1.117, 4.764, 7.216], [3.424, 3.244, 2.633], [5.11, 10.041, 9.058], [6.075, 1.905, 3.39], [4.431, 7.442, 9.59], [1.962, 1.157, 0.586], [5.834, 7.64, 1.156], [3.905, 1.851, 4.944], [7.084, 3.231, 9.489], [2.456, 7.048, 5.297], [6.663, 7.864, 5.534], [0.606, 5.7, 1.249], [10.421, 2.6, 7.922], [0.799, 8.59, 1.046], [0.545, 1.012, 6.191], [8.026, 0.941, 8.481], [7.414, 7.919, 9.561], [0.41, 8.124, 6.48], [3.308, 3.191, 7.485], [2.463, 6.141, 2.741], [5.667, 10.355, 4.938], [4.143, 0.877, 0.035], [6.26, 5.619, 9.833], [8.792, 2.09, 0.235], [2.895, 4.624, 0.448], [8.612, 1.446, 6.244], [10.522, 0.15, 10.582], [3.453, 5.761, 7.56], [7.232, 6.161, 2.963], [6.979, 5.688, 6.583], [5.608, 10.127, 2.257], [5.224, 3.519, 0.603], [3.429, 0.488, 7.428]], "Si": [[9.017, 10.203, 3.035], [10.046, 2.17, 6.402], [2.87, 2.853, 4.089], [1.096, 0.345, 4.842], [6.948, 9.444, 5.346], [2.179, 5.788, 4.339], [3.201, 7.008, 8.561], [0.029, 4.153, 8.275], [7.596, 1.718, 9.81], [6.019, 7.133, 9.305], [1.563, 5.417, 10.565], [5.553, 1.361, 4.794], [4.046, 4.204, 1.487], [5.777, 6.641, 2.475], [8.507, 5.811, 7.096], [4.893, 8.752, 2.022], [2.694, 4.504, 6.845], [10.117, 9.252, 0.44], [9.847, 4.886, 4.587], [6.56, 4.253, 0.006], [3.608, 9.841, 8.345], [1.99, 8.357, 6.143]]}}, "notes_on_the_results": {"known_limit": "Over the 6 cells of amorphous Si₆₀B₃₀Al₁₀ oxynitride with 17% N, 4 of the 68 B atoms have only two neighbours. The learned potential's fast quench often leaves such atoms, so boron's coordination here, and the properties that depend on it, needn't be a real glass's."}, "run_times": ["melt and quench on the learned potential PET-MAD-S 1.6 (with VASP's single points, to correct its pressure), 6 runs (96 to 101 atoms): 5,562 to 8,901 s each on 4 vCPUs (AMD EPYC, Intel Xeon).", "r²SCAN+rVV10 relaxation in VASP, 6 runs (96 to 101 atoms): 171 to 415 s each on 16 vCPUs (AMD EPYC, Intel Xeon).", "r²SCAN response to a field in VASP, 4 runs (96 to 101 atoms): 456 to 1,747 s each on 16 vCPUs (AMD EPYC, Intel Xeon).", "r²SCAN response to a field in VASP (again, by damped steps, as the Born charges had missed their sum rule), 2 runs (101 atoms): 1,182 to 2,416 s each on 16 vCPUs (AMD EPYC).", "r²SCAN+rVV10 force constants in VASP, 4 runs (96 to 101 atoms): 378 to 687 s each on 16 vCPUs (AMD EPYC).", "r²SCAN+rVV10 elastic constants in VASP, 6 runs (96 to 101 atoms): 683 to 1,317 s each on 16 vCPUs (AMD EPYC, Intel Xeon).", "HSE06 levels in VASP, 4 runs (96 to 101 atoms): 100 to 133 s each on 16 vCPUs (AMD EPYC).", "r²SCAN optical spectrum in VASP, 4 runs (96 to 101 atoms): 382 to 510 s each on 16 vCPUs (AMD EPYC, Intel Xeon)."]}